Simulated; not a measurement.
{"formula": "Ag3SbS3", "space_group": "R3c", "property": "large polarons", "method": {"name": "r²SCAN, by Fröhlich's model and Feynman's solution of it, from the band masses, the Born charges and the vibrations at Γ", "program": "dft", "known_error": "In our tests on six simple semiconductors and halides, the electrons' coupling lay within 20% of the value that follows from measurements in five (listed by Devreese, arXiv:cond-mat/0004497) and was half of it in CuCl (whose measured phonon we took from memory), and holes, edges of d or f bands and compounds of Pb, Bi or Po weren't tested."}, "notes": ["Spin–orbit coupling is left out. Where an edge is made of the levels of Sb, other than s levels, it can change that carrier's mass severalfold, and the other values change with the mass.", "Masses are in electron masses, at the polar phonons' energy from each band edge, and α is the Fröhlich coupling. The model leaves out short-range forces, which can trap a carrier whatever its α.", "Here k is in the reciprocal vectors of the cell that is given.", "The remaining notes are on the crystal's structure and ground state.", "A real form can lie above another if it is made at high pressure or temperature. DFT can also misrank two forms, as r²SCAN puts rutile above anatase, and hcp Co above bcc.", "r²SCAN puts Cu's and Ag's filled d levels too high, so such a compound's gap is typically 0.6 to 1.1 eV too narrow, and can close."], "caution": "Some of these results are doubtful; see the notes after them.", "structure": {"cell": {"a": 10.931, "c": 9.261}, "sites": [["Ag", "18b", 0.0415, 0.4139, 0], ["Sb", "6a", 0, 0, 0.1333], ["S", "18b", 0.2135, 0.441, 0.6656]], "relaxed_in": "r²SCAN", "starting_structure": "a measured one from the Crystallography Open Database"}, "values": {"electron_frohlich_coupling": null, "electron_polaron_binding_meV": null, "electron_polaron_mass_m_e": null, "hole_frohlich_coupling": null, "hole_polaron_binding_meV": null, "hole_polaron_mass_m_e": null, "mean_longitudinal_polar_phonon_meV": null}, "ground_state": {"method": "r²SCAN", "program": "dft", "energy_above_hull_meV_per_atom": 9, "magnetic_order": "none"}, "notes_on_the_results": {"notes": ["A polar vibration is so soft that the coupling depends on small errors in the forces. The lowest polar one lies at 15 cm⁻¹, and its kinetic energy is 89% Ag. Adding (2.5 meV)² to the square of each vibration's energy changes the coupling by more than our limit of 8%.", "ε∞ is 7.90 and ε₀ is too large to be sure of, and 1/ε∞ − 1/ε₀, as a mean over directions, is 0.0671. The longitudinal polar modes that screen most lie between 2 and 40 meV. One mean stands for them only roughly. Of all this, only ε∞ counts as a value.", "Electrons, at the zone-boundary point k = (0.5, 0.5, 0): the conductivity mass is 0.42, and α uses ⟨√m⟩² = 0.43. Summed over the polar modes, α is 2.13, and with a mean phonon of 8 meV the length √(ħ/2mω) is 33.1 Å. The polaron is bound by 17.8 meV, and its mass is 0.64. None of these numbers for the electrons counts as a value, since they rest on that soft vibration.", "Holes, at Γ: the conductivity mass is 0.50, and α uses ⟨√m⟩² = 0.52. Summed over the polar modes, α is 2.31, and with a mean phonon of 8 meV the length √(ħ/2mω) is 30.0 Å. The polaron is bound by 19.5 meV, and its mass is 0.82. None of these numbers for the holes counts as a value, since they rest on that soft vibration.", "The lowest vibration at Γ, at 15 cm⁻¹, is too near zero to tell whether the crystal would distort.", "With so narrow a calculated gap, ε∞ and a light band's mass can be far off, and the polarons' values with them.", "The remaining notes are on the crystal's structure and ground state.", "Its cell's c ends 6% longer than in the measured structure from which it began, which is beyond the usual error.", "The crystal lies 9 meV per atom above another structure of this formula, a measured one (COD 9009268) in space group P2_1/c."]}, "run_times": {"this_property": ["r²SCAN DFPT Γ-point phonons, permittivity and Born charges with their ground state (14 atoms, 54 k-points, further k-points of its own for the field's response): 65 s on 16 vCPUs (AMD EPYC).", "r²SCAN DFPT Γ-point phonons with their ground state (14 atoms, 176 k-points): 2.5 min on 16 vCPUs (AMD EPYC).", "r²SCAN single point with band energies, 2 runs (14 atoms, 54 k-points): 14 s (bands at 56 k-points) and 24 s (bands at 105 k-points) on 16 vCPUs (AMD EPYC).", "r²SCAN single point with band energies (14 atoms, 54 k-points, bands at 11 k-points): 19 s on 4 vCPUs (AMD EPYC).", "Together these used 68 vCPU-minutes."]}}